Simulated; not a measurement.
{"formula": "PtGeS", "space_group": "P2_13", "property": "refractive index and optical absorption", "method": {"name": "r²SCAN by independent particles, moved to HSE06's gap, without excitons, local fields, phonons or spin–orbit coupling", "program": "dft", "known_error": "In our tests on 54 crystals with direct gaps over 1.2 eV, it missed the refractive index measured below the gap by 3% on average, while Abbe numbers were about a quarter too high, and absorption near the edge was often only half the measured."}, "notes": ["If p, d or f levels of Pt form a band edge, spin–orbit coupling mixes them, which can brighten a weak or forbidden transition, though not one that parity forbids.", "The onsets share the error of HSE06's gap. In our tests on nine compounds of Pd, Pt or Ir without moments, none an oxide, fluoride or chloride, HSE06 missed the measured gap by 0.3 eV on average, either way.", "Coordinates of k are in the reciprocal axes of the conventional cell.", "The remaining notes are on the crystal's structure and ground state.", "The gap in r²SCAN is typically 20 to 30% too narrow, by our tests."], "caution": "Some of these results are doubtful; see the notes after them.", "values": {"refractive_index_at_long_wavelengths": 3.93, "electronic_permittivity": 15.5, "refractive_index_at_589_nm": 5.46, "abbe_number": null, "onset_of_direct_absorption_at_1_per_μm_eV": 1.92, "onset_above_band_gap_eV": 0.4, "onset_of_direct_absorption_at_10_per_μm_eV": 2.04, "direct_absorption_at_589_nm_per_μm": 16, "efficiency_of_an_ideal_solar_cell_0.5_μm_thick_by_direct_absorption_percent": 18.2}, "structure": {"cell": {"a": 5.901}, "sites": [["Pt", "4a", 0.2508, 0.2508, 0.2508], ["Ge", "4a", 0.8636, 0.8636, 0.8636], ["S", "4a", 0.6357, 0.6357, 0.6357]], "relaxed_in": "r²SCAN", "starting_structure": "a guess, made by putting other elements into another crystal's structure, and relaxing or resizing it with learned potentials"}, "ground_state": {"method": "r²SCAN", "program": "dft", "energy_above_hull_meV_per_atom": 18, "magnetic_order": "none"}, "notes_on_the_results": {"notes": ["Every transition is moved up by 0.34 eV, which makes the least direct gap 1.92 eV, as in HSE06. The band gap in HSE06 is 1.53 eV, and without phonons nothing is absorbed between the two.", "The transition across r²SCAN's least direct gap, at a point near k = (0.34, 0.27, 0), is weak: its Kane energy 2|p|²/m is 0.72 eV, as a mean over polarisations. The first transition at that point whose mean Kane energy is 1 eV or more lies 0.71 eV higher.", "Up to 9 eV, the mean ε₂, smoothed by 0.1 eV, has peaks of 22 at 2.5 eV, 21 at 3.7 eV and 8.7 at 7.2 eV.", "Light of 589 nm lies above the direct gap, so the index there is the real part of a complex one, which we haven't tested and which can change fast with the wavelength. The index doesn't rise from 656 nm to 486, where it is 5.03 and 4.88, so it has no Abbe number.", "Sunlight (AM1.5G) offers 28.0 mA/cm² above the band gap of 1.53 eV, of which a film 500 nm thick on a mirror, with no reflection at its front, absorbs 16.3 by direct transitions. With only the radiative loss of a perfect absorber with that gap, a film's efficiency would be 18.2%. With so indirect a gap a real film also absorbs with a phonon's help, as silicon does, and could be far more efficient.", "The remaining notes are on the crystal's structure and ground state.", "The crystal lies 18 meV per atom above another structure of this formula, one from the Materials Project in space group Pca2_1."]}, "run_times": {"this_property": ["HSE06 single point with band energies, 2 runs (12 atoms, 5×5×5 k-mesh): 24 s (bands at 1 k-point) and 36 s (bands at 6 k-points) on 16 vCPUs (AMD EPYC).", "r²SCAN single point with independent-particle optics (12 atoms, 5×5×5 k-mesh, 138 bands, k·p interpolation between the k-points): 36 s on 4 vCPUs (AMD EPYC).", "r²SCAN single point with independent-particle optics (12 atoms, 5×5×5 k-mesh, 1 k-point for the optics, 39 empty bands): 14 s on 4 vCPUs (AMD EPYC).", "Together these used 19 vCPU-minutes."]}}